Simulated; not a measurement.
{"formula": "SrIrPdGaSn", "space_group": "P4/nmm", "property": "orbital make-up of the electronic states", "method": {"name": "r²SCAN, with Löwdin's projections of the states", "program": "our DFT code", "known_error": "In our tests on 61 crystals, our DFT code and VASP agreed within 0.05 eV on a centre and 1 point on a share nine times in ten, but another choice of orbitals often changes a share by 10 to 60% of itself, and typically moves a centre by 0.1 eV, or by 0.3 for an early metal's d and 0.7 for a metal's p."}, "notes": ["Our DFT code projects the states on free atoms' orbitals, made orthogonal by Löwdin's method, and our own script averages over energy, so counts and shares are approximate.", "A shell's centre is the mean energy of the middle 80% of its filled states, over all its element's atoms, and its marks are the means around their 10% and 90% points. Its count includes its share of the bonds, so a formally empty shell has one too.", "Energies are from the Fermi level, and states are counted down to −12 eV, or −17 for Ga 4s, Ga 4p, Sn 5s and Sn 5p. A shell may have gaps between its marks, so its centre is a mean and needn't be a level. Weight in a distant band can pull a mark far out, and the centre too.", "Densities of states are of both spins, and are converged to about 5%, except beside narrow peaks and in dips. Those at the Fermi level are averaged over about 0.1 eV, so beside a steep edge they take in its tail.", "The rest of the states lies in shells that aren't named, such as most elements' outer s, or in no orbital, as between the atoms. Most metals' empty p shells aren't projected on, so their neighbours' counts and shares take in part of that weight.", "The empty d shell of Sr is projected on for the shares, and not for the counts.", "The d shell of Sr is wide enough to take in part of the neighbours' states, so its weight at the Fermi level can be too high.", "These states are calculated without spin–orbit coupling, which would split Ir 5d and Sn 5p."], "values": {"filled_shells": {"Ir 5d": {"electrons_per_atom": 8.3, "centre_eV": -2.43, "lower_mark_eV": -4.3, "upper_mark_eV": -1.1}, "Pd 4d": {"electrons_per_atom": 9.4, "centre_eV": -3.25, "lower_mark_eV": -4.4, "upper_mark_eV": -2.0}, "Ga 4s": {"electrons_per_atom": 1.3, "centre_eV": -6.75, "lower_mark_eV": -8.8, "upper_mark_eV": -2.4}, "Ga 4p": {"electrons_per_atom": 2.1, "centre_eV": -3.41, "lower_mark_eV": -6.8, "upper_mark_eV": -0.7}, "Sn 5s": {"electrons_per_atom": 1.5, "centre_eV": -7.8, "lower_mark_eV": -8.9, "upper_mark_eV": -2.7}, "Sn 5p": {"electrons_per_atom": 2.9, "centre_eV": -2.91, "lower_mark_eV": -4.7, "upper_mark_eV": -0.4}}, "states_at_the_fermi_level_per_eV_per_atom": 0.53, "mean_states_per_eV_per_atom_in_ranges_from_the_fermi_level": {"−1.5 to 0 eV": 0.46, "−0.3 to 0 eV": 0.52, "0 to 0.3 eV": 0.55, "0 to 1.5 eV": 0.47}, "shares_at_the_fermi_level_percent": {"Sn 5p": 23, "Ir 5d": 21, "Sr 4d": 15, "Ga 4p": 15, "Pd 4d": 12, "Sn 5s": 3, "Ga 4s": 2, "the rest": 8}, "states_at_the_fermi_level_per_eV_per_atom_of_its_element": {"Sr 4d": 0.4, "Ir 5d": 0.56, "Pd 4d": 0.33, "Ga 4s": 0.058, "Ga 4p": 0.39, "Sn 5s": 0.088, "Sn 5p": 0.61}}, "structure": {"origin_choice": 2, "cell": {"a": 4.565, "c": 10.191}, "sites": [["Sr", "2c", 0.25, 0.25, 0.2585], ["Ir", "2c", 0.25, 0.25, 0.6055], ["Pd", "2a", 0.75, 0.25, 0], ["Ga", "2b", 0.75, 0.25, 0.5], ["Sn", "2c", 0.25, 0.25, 0.8634]], "relaxed_in": "r²SCAN", "starting_structure": "a calculated one from the Open Quantum Materials Database"}, "ground_state": {"method": "r²SCAN", "program": "our DFT code", "energy_above_hull_meV_per_atom": 47, "magnetic_order": "none"}, "notes_on_the_results": {"notes": ["Within 1.5 eV of the Fermi level the density of states, per eV and atom and averaged over about 0.1 eV, is highest (0.87) at the lower end of that range. Within 1.5 eV of the Fermi level it is lowest (0.24) at −1.00 eV."]}, "run_times": {"this_property": ["Our DFT code, r²SCAN single point with density of states, 2 runs (10 atoms, 256 k-points, 1,575-point k-mesh for the density of states): 24 to 27 s each on 16 vCPUs (AMD EPYC).", "Of these, the runs added for the analysis of the shells (methods run: r²SCAN) used 7.2 vCPU-minutes.", "Of these, the runs added for the analysis of the Fermi level (methods run: r²SCAN) used 6.4 vCPU-minutes.", "A calculation may also rest on runs that weren't added for it."]}}